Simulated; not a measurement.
{"formula": "YScPdPt", "space_group": "Amm2", "property": "electric field gradients and quadrupole couplings", "method": {"name": "r²SCAN", "program": "our DFT code", "known_error": "These runs use's own PAW data, which differ from the ground state's."}, "notes": ["The gradients are for atoms at rest. Vzz is the tensor's principal value of largest size. A coupling is the size of eQVzz/h, for the isotope's tabulated quadrupole moment Q (Stone, IAEA, INDC(NDS)-0833, 2021).", "Spin–orbit coupling is left out, which can move the gradients at and beside Pt. In our tests it moved some heavy elements' by next to nothing, and Bi's in Bi₂Se₃ by over half.", "We haven't compared a gradient at Pt with measurement, so the known error doesn't cover it."], "caution": "Some of these results are doubtful; see the notes after them.", "structure": {"cell": {"a": 4.512, "b": 3.592, "c": 10.084}, "sites": [["Y", "2a", 0, 0, 0], ["Sc", "2b", 0.5, 0, 0.2751], ["Pd", "2a", 0, 0, 0.7286], ["Pt", "2b", 0.5, 0, 0.5558]], "relaxed_in": "r²SCAN", "starting_structure": "a calculated one from the Alexandria database"}, "values": {"sites": {"Y": {"Vzz_1e21_V_per_m2": 3.14, "asymmetry": 0.82}, "Sc": {"Vzz_1e21_V_per_m2": -1.02, "asymmetry": 0.83, "isotope": "45Sc", "quadrupole_coupling_size_MHz": 5.45, "highest_NQR_line_MHz": 1.08}, "Pd": {"Vzz_1e21_V_per_m2": -11.6, "asymmetry": 0.59, "isotope": "105Pd", "quadrupole_coupling_size_MHz": 185, "highest_NQR_line_MHz": 52.5}, "Pt": {"Vzz_1e21_V_per_m2": 16.3, "asymmetry": 0.49, "Vzz_axis": "along b"}}}, "ground_state": {"method": "r²SCAN", "program": "our DFT code", "energy_above_hull_meV_per_atom": 47, "magnetic_order": "none"}, "notes_on_the_results": {"notes": ["By Löwdin's projections in our DFT code, Pt's d orbitals hold 9.07 electrons, and dxy + dx²−y² − (dxz + dyz)/2 − dz² is −0.05, with z along the axis of Vzz. These counts move charge from anions to cations, so they compare only between sites with like neighbours, and to about 0.03 electron. A positive imbalance makes Vzz more positive, but uneven p orbitals, which aren't counted, often outweigh it.", "The gradient at Pd and Pt is what is left of large parts that cancel. In our repeats of gradients over 0.3 × 10²¹ V/m² that passed our other checks, our DFT code's and VASP's sizes differed by over a quarter at 3 of 36 sites of Pd.", "At Y, Sc and Pd, a coarser mesh of k-points may change the gradient by up to a quarter, or by 0.04 × 10²¹ V/m² where it is small.", "Where the asymmetry is near 1, Vzz's sign and axis say little."]}, "run_times": {"this_property": ["Our DFT code, r²SCAN single point with electric field gradients (4 atoms, 12,342 k-points): 46 s on 16 vCPUs (Intel Xeon).", "Our DFT code, r²SCAN single point with electric field gradients on a coarser k-mesh as a check (4 atoms, 4,608 k-points): 2.2 min on 4 vCPUs (Intel Xeon).", "Our DFT code, r²SCAN single point (4 atoms, 2,560 k-points): 53 s on 4 vCPUs (AMD EPYC).", "Together these used 25 vCPU-minutes."]}}